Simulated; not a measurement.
{"formula": "Mo3SCl7", "space_group": "Cm", "property": "relaxed structure and formation energy", "method": {"name": "r²SCAN+U+rVV10 (U = 2.7 eV on Mo)", "program": "dft", "known_error": "On oxides and halides with a U in our tests, it missed measured formation enthalpies by 0.03 eV per atom and volumes by 2% on average. Its competing phases and elements may have used any of our builds. Put on one zero, their energies agreed within 0.13 meV per atom in nine of ten, but about one magnetic run in fifty ended in another state."}, "notes": ["The hull is built from a list of measured and predicted phases of these elements, in the same method. Most of those were relaxed by a learned potential and then loosely by DFT, which in a few left the potential's cell as it was.", "The energies of the metals with a U, and of O₂, F₂ and Cl₂, each have a shift that is fitted to measured formation enthalpies.", "A label such as Mo1 counts that element's sites, in the structure's order.", "The formation energy is relative to Mo's fitted energy, orthorhombic S₈ and Cl₂'s fitted energy.", "Our list of phases has no other structure of this formula, so none was compared.", "Its gap is called direct or indirect in the zone of the magnetic cell, which is twice as large as the crystal's primitive cell and folds its bands.", "r²SCAN+U+rVV10 can choose the wrong magnetic order, or give one to a crystal that really has none."], "caution": "Some of these results are doubtful; see the notes after them.", "values": {"formation_energy_eV_per_atom": -1.201, "energy_above_hull_meV_per_atom": 16, "band_gap_eV": 3.07, "gap_is_direct": false, "least_direct_gap_eV": 3.1, "density_g_per_cm3": 3.63, "volume_Å3_per_atom": 23.64, "magnetic_order": "antiferromagnetic", "kind_of_order_is_decided_in_this_method": true, "net_moment_μB_per_formula_unit": 0.0, "dimensions_of_bonding": 2, "is_polar": true, "nearest_neighbours_Å": {"Mo–S": 2.46, "Mo–Cl": 2.47}, "neighbours": {"Mo1 and Mo2": "1 S at 2.46 Å and 5 Cl at 2.47 to 2.59 Å [MoSCl₅ octahedron, angles 86 to 94°]", "S": "3 Mo at 2.46 Å", "Cl1, Cl2, Cl4 and Cl5": "2 Mo at 2.47 to 2.48 Å (89 to 96° apart)", "Cl3": "3 Mo at 2.59 Å"}, "shortest_distances_of_other_pairs_Å": {"Mo–Mo": 3.47}, "lowest_mixture_of_other_formulas": [{"formula": "MoCl3", "space_group": "C2/m", "share_of_atoms": 0.849, "formation_energy_eV_per_atom": -1.308, "structure_is_from": "the Materials Project"}, {"formula": "Mo2S3", "space_group": "P2_1/m", "share_of_atoms": 0.151, "formation_energy_eV_per_atom": -0.707, "structure_is_from": "the Materials Project"}], "energy_above_that_mixture_meV_per_atom": 16}, "structure": {"cell": {"a": 12.381, "b": 7.234, "c": 8.518, "beta": 137.02}, "sites": [["Mo", "2a", 0, 0, 0], ["Mo", "4b", 0.2388, 0.2477, -0.0017], ["S", "2a", 0.0416, 0, 0.7588], ["Cl", "2a", 0.4397, 0, 0.2367], ["Cl", "2a", 0.5423, 0, 0.765], ["Cl", "2a", 0.9559, 0, 0.2542], ["Cl", "4b", 0.2024, 0.2441, 0.2476], ["Cl", "4b", 0.2901, 0.2601, 0.7658]], "relaxed_in": "r²SCAN+U+rVV10 (U = 2.7 eV on Mo)", "before_relaxation": {"source": "a calculated one from the Alexandria database", "space_group": "Cm", "cell": {"a": 11.71, "b": 6.623, "c": 8.981, "beta": 129.46}, "sites": [["Mo", "2a", 0, 0, 0], ["Mo", "4b", 0.213, 0.1979, 0.0055], ["S", "2a", 0.0182, 0, 0.7529], ["Cl", "2a", 0.4297, 0, 0.2457], ["Cl", "2a", 0.5508, 0, 0.8201], ["Cl", "2a", 0.9008, 0, 0.1896], ["Cl", "4b", 0.1794, 0.2386, 0.2391], ["Cl", "4b", 0.2967, 0.2465, 0.8119]]}}, "notes_on_the_results": {"notes": ["DFT reaches this structure both by itself and after a learned potential has taken the relaxation's first steps. No distortion of lower symmetry was looked for, except any that an order of spins or orbitals brings, so the crystal may be unstable against one.", "The crystal's relaxation moved far from the starting structure.", "Through its 1 S and 5 Cl, each Mo shares edges with 4 Mo.", "The strongest bonds, judged by their lengths, form layers, and the shortest contact between those is S–Cl at 3.60 Å.", "In rougher runs, whose k-points may differ, another magnetic order lies only 2.9 meV per Mo above the one that is given, and has a gap in r²SCAN+U+rVV10 that is about 0.4 eV narrower.", "In its magnetic order, a distortion strains the crystal by up to 0.4% and shifts atoms by up to 0.02 Å, which is averaged out in the structure that is given.", "Occupations of the d shells' natural orbitals, out of 1 for each spin, with U = 2.7 eV on Mo: Mo1, majority 0.99, 0.98 × 2, 0.39, 0.35 and minority 0.33, 0.29, 0.10 × 2, 0.09; Mo2, majority 0.99, 0.98 × 2, 0.40, 0.35 and minority 0.31, 0.28, 0.10, 0.09 × 2.", "A U works against bonds between atoms of Mo or W, and favours moments in their place. In our tests the U stretched the Mo–Mo pairs of four halides 0.6 to 0.7 Å beyond their measured lengths, which r²SCAN alone missed by 0.2 to 0.3. It stretched two other crystals' by 0.2, and left several as they were. In this crystal, atoms of Mo or W have moments, and their polyhedra share edges or faces. Not all such neighbours really bond. But if these do, their moments, their couplings and the gap may be false, and a form with shorter bonds may be more stable.", "The gap in r²SCAN+U+rVV10 may be too narrow, but a U on Mo or W can also open a gap in a crystal that is really a metal."]}, "run_times": {"relaxation_and_ground_state": ["The learned potential PET-MAD, first guess at the structure, which DFT may not use (11 atoms): 12 s on 4 vCPUs (AMD EPYC).", "r²SCAN+U+rVV10 single point, 10 runs (11 atoms): from 16 s (3×3×3 k-mesh, light settings) to 49 s (36 k-points, spin-polarised, light settings) on 4 vCPUs (Intel Xeon), summing to 5.8 min.", "r²SCAN+U+rVV10 single point, 23 runs (spin-polarised, light settings): from 8 s (11 atoms, 96 k-points) to 63 s (22 atoms, 18 k-points) on 16 vCPUs, summing to 8.5 min.", "r²SCAN+U+rVV10 search for the lowest filling of the orbitals, 2 runs (11 atoms, 16 k-points, spin-polarised, light settings): 2.2 to 8.0 min each on 4 vCPUs (Intel Xeon).", "r²SCAN+U+rVV10 relaxation, 17 runs (spin-polarised): from 20 s (11 atoms, 45 k-points, 2 steps) to 3.0 min (22 atoms, 24 k-points, 8 steps) on 16 vCPUs (Intel Xeon), summing to 15 min.", "r²SCAN+U+rVV10 single point with band energies, 3 runs (22 atoms, 90 k-points, spin-polarised): from 72 s (bands at 45 k-points) to 2.1 min (bands at 46 k-points) on 16 vCPUs (Intel Xeon), summing to 5.2 min.", "Together these used 8.7 vCPU-hours."]}}